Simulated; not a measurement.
{"formula": "ZnSc2S4", "space_group": "Fd-3m", "property": "relaxed structure and ground state", "method": {"name": "HSEsol", "program": "dft", "in_general": "The crystal is relaxed with density functional theory in a plane-wave PAW code, using HSEsol, a hybrid of PBEsol with a quarter of exact exchange at short range, with spin. DFT starts from a learned potential's guess (PET-MAD or PET-OMat) where that lies near the starting structure, and from the starting structure too where the guess goes far. A few collinear magnetic orders are tried wherever a moment survives, and the relaxation keeps the starting symmetry unless such an order lowers it. All this is at 0 K, for perfectly ordered crystals, without zero-point energy, spin–orbit coupling, a Hubbard U or long-range dispersion forces. Here r²SCAN relaxes each crystal first and searches its magnetic orders. HSEsol then relaxes it again on a coarser k-mesh, and its energy is corrected to the usual mesh by the change that r²SCAN shows between the two. In HSE06, where we tested it, that leaves an error of about 2 meV per atom in an insulator, and up to 20 in a metal. Where both functionals give a crystal no moments and a gap of over 0.15 eV, and r²SCAN shows that the coarser mesh displaces its structure, that is corrected in the same way.", "caveats": ["HSEsol keeps HSE06's screening length, which HSE06's authors chose partly by its agreement with 13 solids' measured band gaps, and this crystal may have been among them."]}, "values": {"volume_Å3_per_atom": 20.16, "density_g_per_cm3": 3.34, "formation_energy_eV_per_atom": -1.843, "band_gap_eV": 1.43, "least_direct_gap_eV": 1.43, "magnetic_order": "none"}, "structure": {"origin_choice": 2, "cell": {"a": 10.413}, "sites": [["Zn", "8a", 0.125, 0.125, 0.125], ["Sc", "16d", 0.5, 0.5, 0.5], ["S", "32e", 0.2548, 0.2548, 0.2548]], "relaxed_in": "HSEsol", "starting_structure": "a calculated one from the Materials Project", "before_relaxation": {"space_group": "Fd-3m", "origin_choice": 2, "cell": {"a": 10.5}, "sites": [["Zn", "8a", 0.125, 0.125, 0.125], ["Sc", "16d", 0.5, 0.5, 0.5], ["S", "32e", 0.2544, 0.2544, 0.2544]]}}, "notes_on_the_results": {"notes": ["Relaxed ZnSc₂S₄: space group Fd-3m, 14 atoms in the primitive cell, 20.16 Å³ per atom, 3.34 g/cm³", "Neighbours: Zn has 4 S at 2.34 Å [ZnS₄ tetrahedron]. Sc has 6 S at 2.55 Å [ScS₆ octahedron]. S has 1 Zn at 2.34 Å and 3 Sc at 2.55 Å. The shortest Sc–Sc distance is 3.68 Å.", "Formation energy: −1.843 eV per atom, from hcp Zn (space group P6_3/mmc), hcp Sc (space group P6_3/mmc, ferromagnetic in the lowest state that our search found in HSEsol, unlike the real metal) and orthorhombic S₈ (space group Fddd).", "Magnetism: no moments.", "r²SCAN had relaxed the crystal to 20.62 Å³ per atom.", "Band gap (HSEsol): 1.43 eV, direct, at Γ. On this structure r²SCAN's gap is 0.90 eV, and direct."]}, "run_times": {"this_calculation": ["r²SCAN single point, 5 runs (14 atoms): from 4 s (3×3×3 k-mesh) to 8 s (3×3×3 k-mesh, spin-polarised) on 4 vCPUs (AMD EPYC), summing to 31 s.", "r²SCAN relaxation (14 atoms, 4×4×4 k-mesh, 3 steps): 9 s on 4 vCPUs (AMD EPYC).", "HSEsol relaxation (14 atoms, 3×3×3 k-mesh, 4 steps): 48 s on 16 vCPUs (AMD EPYC).", "r²SCAN single point with band energies, 2 runs (14 atoms, 5×5×5 k-mesh): 5 s (bands at 2 k-points) and 9 s (bands at 32 k-points) on 4 vCPUs (AMD EPYC).", "HSEsol single point (14 atoms, 4×4×4 k-mesh): 26 s on 16 vCPUs (Intel Xeon).", "Together these used 23 vCPU-minutes."]}}